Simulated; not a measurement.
{"formula": "GdBi3O4Br4", "space_group": "P4mm", "property": "effective masses", "method": {"name": "r²SCAN+rVV10 without spin–orbit coupling or phonons, as the bare bands' conductivity masses, averaged over each edge's carriers at 300 K", "program": "The DFT code and BoltzTraP2 26.3.1", "known_error": "We have no test on magnets, whose masses depend strongly on the functional."}, "notes": ["A carrier's mass is the harmonic mean over directions.", "The distance to the next band is the least at one k-point, among the states within 0.1 eV of the edge.", "Spin–orbit coupling on its heavy atoms can change the masses markedly.", "The moments are held in their order, which a real crystal may have lost at 300 K. Another order, even of nearly the same energy, can halve or double a heavy mass.", "Values are capped at 50 mₑ. A heavier mass is only rough, and the interpolation's noise can make it far too light.", "The remaining notes are on the crystal's structure and ground state.", "Without spin–orbit coupling, a wide gap in r²SCAN+rVV10 of an oxide of Bi is typically within about 10% of the measured edge of absorption.", "With spin–orbit coupling a gap in r²SCAN+rVV10 is usually too narrow, so it needn't be nearer the real one than the gap without.", "r²SCAN+rVV10 can choose the wrong magnetic order, or give one to a crystal that really has none."], "caution": "The crystal's structure or ground state is in some doubt; see the notes after the results.", "structure": {"cell": {"a": 3.912, "c": 16.231}, "sites": [["Gd", "1a", 0, 0, 0], ["Bi", "1a", 0, 0, 0.4982], ["Bi", "1b", 0.5, 0.5, 0.1478], ["Bi", "1b", 0.5, 0.5, 0.6519], ["O", "2c", 0.5, 0, 0.0719], ["O", "2c", 0.5, 0, 0.5759], ["Br", "1a", 0, 0, 0.2463], ["Br", "1a", 0, 0, 0.7494], ["Br", "1b", 0.5, 0.5, 0.4044], ["Br", "1b", 0.5, 0.5, 0.9053]], "relaxed_in": "r²SCAN+rVV10", "starting_structure": "a calculated one, made by putting other elements into a structure from the Materials Project or the Crystallography Open Database and relaxing it with the learned potential PET-OMat"}, "values": {"electron_mass_mₑ": 0.39, "electron_masses_by_direction_mₑ": {"in the ab plane": 0.26, "along c": 32}, "electron_density_of_states_mass_mₑ": 0.66, "effective_density_of_conduction_states_at_300_K_per_cm3": 1.3e+19, "distance_to_the_next_conduction_band_of_its_spin_eV": 0.43, "hole_mass_mₑ": 1.9, "hole_masses_by_direction_mₑ": {"in the ab plane": 1.3, "along c": "over 50"}, "hole_density_of_states_mass_mₑ": 5.4, "effective_density_of_valence_states_at_300_K_per_cm3": 3.2e+20, "distance_to_the_next_valence_band_of_its_spin_eV": 0.0}, "ground_state": {"method": "r²SCAN+rVV10", "program": "dft", "energy_above_hull_meV_per_atom": 3, "magnetic_order": "antiferromagnetic"}, "notes_on_the_results": {"notes": ["Holes: 1.30 mₑ in the ab plane and 390 along c, with a harmonic mean of 1.95. Their density-of-states mass, with all bands and valleys, is 5.42 mₑ. At the edge's own wavevector, the next band of its spin lies 0.07 eV lower. Among the states within 0.1 eV of the edge, that vertical distance falls to zero.", "The magnetic cell is twice as large as the crystal's primitive cell. That folds the bands, so the next band can be the same one, brought from another wavevector.", "The remaining notes are on the crystal's structure and ground state.", "The crystal's relaxation moved far from the starting structure."]}, "run_times": {"this_property": ["r²SCAN+rVV10 single point with band energies, 7 runs (24 atoms, 100 k-points, spin-polarised): from 26 s (bands at 1 k-point) to 7.0 min (bands at 258 k-points) on 16 vCPUs (Intel Xeon), summing to 24 min.", "BoltzTraP2, band interpolation and Boltzmann transport (24 atoms, 20 bands, 610 irreducible k-points): 12 s on 4 vCPUs (AMD EPYC).", "Together these used 6.5 vCPU-hours."]}}